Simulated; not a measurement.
{"material": "amorphous Si₄₅C₂₃H₂₁N₁₁ at 2.408 g/cm³", "nominal_atomic_percent": {"C": 23.0, "H": 21.0, "N": 11.0, "Si": 45.0}, "how_its_cells_were_made": "Learned potentials (NEPs) cooled 6 melts of about 119 atoms (starting temperature 3300 to 4000 K) at 8.7 to 120 K/ps, at the stated density. Of several coolings of each, the amorphous one of lowest energy was annealed by the learned potential PET-MAD. The amorphous ones were 6 from the NEP fitted to PBEsol. VASP, in r²SCAN+rVV10 without spin, then relaxed each glass's atoms at 0 K. Springs hindered gas molecules from forming while it was hot. The density is an input. So fast a quench leaves far more dangling bonds than a real film has, and the composition may really crystallise or unmix.", "cell": "Number 3 of 6. One cell's values scatter about the glass's.", "atoms_in_the_cell": {"C": 28, "H": 25, "N": 13, "Si": 54}, "structure": {"method": "A learned potential's quench, last relaxed in r²SCAN+rVV10 by our DFT code.", "cubic_cell_side_angstrom": 11.242, "positions_angstrom": {"C": [[3.04, 0.33, 10.45], [1.49, 3.73, 2.36], [2.15, 4.68, 11.18], [7.79, 4.01, 0.01], [0.68, 1.35, 8.81], [3.95, 7.02, 0.02], [8.38, 9.92, 4.5], [1.88, 9.73, 7.9], [11.02, 2.77, 6.2], [11.06, 10.03, 3.16], [5.69, 1.56, 0.33], [0.73, 1.5, 3.58], [0.24, 7.04, 7.1], [10.93, 10.94, 6.15], [0.94, 6.94, 9.94], [0.23, 0.2, 0.48], [4.87, 4.31, 1.59], [1.95, 9.28, 10.95], [3.98, 1.63, 3.21], [8.62, 11.12, 1.54], [9.96, 7.28, 3.63], [9.79, 4.06, 3.76], [1.46, 7.13, 1.88], [10.44, 5.42, 1.03], [10.75, 9.66, 9.07], [10.33, 8.47, 0.59], [7.05, 2.67, 2.86], [7.02, 6.96, 10.65]], "H": [[4.58, 10.19, 3.67], [2.76, 5.33, 8.64], [6.57, 9.15, 7.5], [5.38, 8.57, 5.55], [5.14, 7.39, 8.63], [7.04, 5.97, 6.15], [7.62, 1.57, 9.69], [4.19, 9.32, 9.35], [2.44, 3.19, 5.04], [4.38, 9.77, 0.9], [3.06, 6.88, 7.12], [10.22, 3.51, 10.25], [8.42, 11.04, 8.7], [0.32, 5.31, 5.2], [6.25, 9.45, 9.83], [3.44, 8.54, 6.1], [1.93, 6.58, 5.02], [3.05, 8.01, 4.14], [9.3, 1.28, 10.52], [7.27, 7.39, 4.39], [6.37, 10.29, 0.56], [6.01, 11.21, 2.57], [2.05, 4.79, 6.56], [7.75, 0.72, 6.06], [6.56, 0.66, 7.75]], "N": [[9.37, 1.31, 4.17], [7.69, 5.64, 2.25], [9.52, 6.12, 9.5], [2.43, 10.75, 2.22], [7.52, 3.47, 5.68], [4.46, 10.72, 6.94], [4.93, 5.03, 9.92], [7.8, 8.37, 2.01], [0.34, 4.41, 8.55], [10.09, 2.54, 1.37], [7.23, 4.78, 8.42], [9.48, 5.12, 6.72], [2.35, 10.56, 4.96]], "Si": [[2.13, 2.98, 0.68], [4.24, 4.93, 3.28], [9.44, 5.63, 2.74], [1.87, 6.26, 6.47], [7.8, 4.84, 6.75], [6.87, 4.12, 1.74], [3.38, 11.06, 3.6], [6.75, 0.28, 1.32], [4.68, 0.94, 10.12], [10.79, 7.85, 5.44], [9.45, 9.7, 6.09], [9.31, 10.99, 3.33], [8.4, 2.83, 4.09], [11.02, 2.93, 2.79], [0.31, 2.8, 7.87], [11.06, 8.23, 2.36], [1.33, 1.23, 10.52], [0.69, 8.27, 8.46], [5.81, 9.73, 6.36], [4.22, 3.06, 7.32], [0.8, 0.06, 2.3], [8.97, 9.65, 8.47], [2.13, 7.53, 0.05], [4.73, 7.51, 1.59], [9.82, 1.0, 0.63], [3.01, 9.9, 6.46], [7.92, 5.47, 9.89], [4.36, 2.42, 1.46], [7.53, 8.73, 10.08], [0.41, 10.96, 7.95], [3.0, 7.12, 2.97], [5.27, 6.74, 9.95], [0.66, 9.92, 4.88], [10.5, 6.77, 10.87], [3.98, 5.1, 0.11], [10.45, 5.69, 8.02], [5.09, 0.89, 7.77], [6.85, 2.6, 10.43], [10.49, 4.33, 5.49], [5.86, 2.99, 5.75], [0.12, 9.75, 10.89], [2.84, 9.94, 9.44], [9.64, 3.84, 0.32], [2.3, 2.58, 3.69], [1.56, 5.23, 9.5], [5.78, 1.75, 3.87], [8.64, 9.33, 0.82], [7.03, 6.99, 1.36], [10.85, 1.31, 5.18], [1.07, 5.3, 1.43], [8.28, 8.23, 3.7], [7.02, 11.13, 5.06], [5.74, 3.9, 8.88], [3.02, 10.38, 0.69]]}}, "density": {"method": "It's an input.", "g_per_cm3": 2.41}, "pressure": {"method": "The static pressure at that density, in r²SCAN+rVV10 by our DFT code.", "known_error": "It was within 1.5 GPa of VASP's in 19 films. It depends on the quench, and isn't a prediction of a deposited film's stress.", "gpa": -2.7}, "thermal_conductivity": {"method": "Calculated by the harmonic theory of Allen and Feldman, in r²SCAN+rVV10 without spin, by our plane-wave PAW DFT code. That relaxed the cell's atoms again at its volume, to 0.003 eV/Å, and found its force constants by perturbation theory, at 500 eV and the k-point (¼, ¼, ¼). They were interpolated to 4×4×4 wavevectors, with the long-ranged forces of the Born charges. A mode's diffusivity sums its couplings to the others by the heat flux, and we gave that sum's delta function a Gaussian's standard deviation of 1.6 meV, which is four spacings of the lower half of the modes. The modes have Bose–Einstein statistics, and the structure is frozen at every temperature. Anharmonicity, the long free paths of sound waves, any electrons' heat and a film's interfaces are left out.", "known_error": "It failed its check, and can read far too low. For 17 films of silicon nitride, silicon and carbon at room temperature, it gave a median 0.7 of the measured value, and 0.4 to 1.0 for eight in ten. It told them apart no better than one constant does. Hydrogenated silicon came out at a third of the measured value, and a bulk diamond-like carbon at under a tenth. Three carbon films read 0.8 to 1.5 at room temperature, and 0.4 to 0.9 at 100 K.", "cautions": ["Some of these results are doubtful; see the notes after them."], "at_300_k_w_per_m_k": 0.912, "along_x_y_and_z_at_300_k_w_per_m_k": [0.85, 0.91, 0.975], "by_temperature_w_per_m_k": {"100 K": 0.372, "150 K": 0.577, "200 K": 0.726, "250 K": 0.833, "300 K": 0.912, "400 K": 1.01, "500 K": 1.07, "600 K": 1.11}, "notes_on_the_results": {"cautions": ["In this cell, halving or doubling the Gaussian changes the value at 100 K by 10%."]}}, "dielectric_response": {"method": "Perturbation theory in r²SCAN+rVV10 by our DFT code, on a shifted 2×2×2 mesh, with the ions' part from the harmonic modes at Γ. One soft mode can dominate that part in a cell.", "known_error": "These weren't checked against measurements, and defect levels in a quenched cell's gap can inflate them. In 16 cells the electronic constant was a median 7% above that of a method in VASP, and the static one 11%.", "electronic_dielectric_constant": 7.03, "static_dielectric_constant": 11.0, "mean_born_charges_e": {"C": -2.59, "H": -0.54, "N": -2.87, "Si": 2.29}}, "run_times": ["r²SCAN+rVV10 relaxation, perturbation theory with a field and Allen–Feldman sums in our DFT code (120 atoms): 936 s on 16 vCPUs (AMD EPYC)."]}